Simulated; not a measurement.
{"reaction": "NiCl2(thf) → NiCl2 + THF", "what": "Loss of thf from dichloro(tetrahydrofuran)nickel as a neutral molecule, in the gas", "ligands": {"thf": "tetrahydrofuran"}, "about": "Each species is calculated as one uncharged molecule in vacuum, in its lowest form found, whatever its form in a real solid, liquid or vapour. Molecules are chosen to fill series, and some have never been made.", "series": ["Loss of thf from MCl2(thf) as a neutral molecule, in the gas", "Loss of L from NiCl2L as a neutral molecule, in the gas"], "method": {"program": "The DFT code, in Gaussian basis sets, with all electrons and scalar relativity (X2C).", "structures": "Shapes, conformers and spins were searched with the learned potential OrbMol-v2. The lowest few of each spin were then relaxed in PBE0-D3(BJ), which also gave the harmonic vibrations. That used x2c-TZVPPall on C and H, and the energies' basis on other atoms.", "energies": "Single points on those structures, each with a search for lower electronic states, in x2c-TZVPPall (quadruple zeta from K on) with added diffuse functions, and with no counterpoise correction. Open shells are unrestricted, and so is a singlet where that lowers it. Each species has the spin that is lowest in ωB97M-V, which is the main method. ωB97M(2) is a double hybrid. Its second-order term can fail badly for a partly filled d shell, above all in the first row.", "CCSD(T)": "On restricted Hartree–Fock orbitals, in x2c-TZVPPall, plus MP2's change on going to x2c-QZVPPall with added diffuse functions. Hf to Hg instead have cc-pwCVTZ-PP and cc-pwCVQZ-PP, with core potentials. The valence is correlated, with any shells just under it, and the rest is frozen. It isn't extrapolated to a complete basis. Where CCSD(T)'s reference wasn't Hartree–Fock's lowest determinant, both runs of MP2 kept that reference, by maximum overlap. ", "thermal_terms": "An ideal gas at 1 bar, of rigid rotors with PBE0-D3(BJ)'s unscaled harmonic vibrations. The entropy of modes under about 100 cm⁻¹ is damped by Grimme's formula. Only one conformer counts, so entropies and free energies of floppy molecules are rough. All the methods share these terms, and the spin–orbit shift.", "charges_and_bond_orders": "Intrinsic charges and spin populations come from the DFT code's own form of intrinsic atomic orbitals, and bond orders are Wiberg–Mayer indices in similar orbitals.", "spin_orbit_coupling": "Only degenerate radicals' first-order lowering is counted, from their PBE0 orbitals, or for a free atom from the DFT code's built-in PBE atom."}, "check_against_measurements": "On 25 measured binding enthalpies of neutral ligands (mostly CO on transition metals, and amines and ethers on group 13), ωB97M-V is off by a mean of 13 kJ/mol (12%), and misses the marks that were set beforehand. Its changes between like molecules are 52% off, and 23 of the 27 clear ones have the right sign. The other methods' mean errors are PBE0-D3(BJ) 14% (a miss), r²SCAN-D4 17% (a miss), ωB97M(2) 27% (a miss), CCSD(T) 9.9% on 18. CCSD(T)'s leaves out 2 cases with a free Cu atom or opposed spins, withheld by a rule made after this check showed that such values can be far off.", "check_of_the_search": "Of 139 random reactions that were searched again, with 2.5 times the effort and other random starts, 0 of 263 species and 2 of 32 saddles came out over 4 kJ/mol lower. The largest fall in a barrier was 41 kJ/mol (13%). The reaction enthalpies moved by a mean of 0.1 kJ/mol (0.04%). That leaves out 1 whose repeat hadn't ended.", "doubts": ["Some of these results are doubtful; see the notes after them."], "products_less_reactants": {"enthalpy_at_298_K_kJ_per_mol": {"ωB97M-V": 100.7, "PBE0-D3(BJ)": 94.5, "r²SCAN-D4": 93.7, "ωB97M(2)": 99.6, "CCSD(T)": 107.8}, "agreement": "The 5 values agree on its sign. They span 14 kJ/mol, or 14% of ωB97M-V's.", "its_parts_kJ_per_mol": {"ωB97M-V electronic energy": 106.6, "spin–orbit shift": -0.2, "PBE0-D3(BJ) zero-point energy": -5.2, "heating to 298 K": -0.6}, "PBE0-D3(BJ)_entropy_at_298_K_J_per_mol_K": 137, "ωB97M-V_Gibbs_energy_at_1_bar_kJ_per_mol": {"298 K": 60, "500 K": 31, "700 K": 2}, "D3(BJ)_dispersion's_part_of_PBE0's_value_kJ_per_mol": 14.3}, "the_broken_bond_in_PBE0-D3(BJ)": {"ligand": "thf", "distances_Å": {"Ni–O": 1.989}, "bond_order": 0.23, "relaxed_force_constant_N_per_m": 123, "ligand's_intrinsic_charge_e": 0.1, "ligand's_Bader_charge_e": 0.09, "electronic_energy_to_part_the_unrelaxed_fragments_kJ_per_mol": 118, "their_relaxation_afterwards_kJ_per_mol": {"the rest": -14, "the ligand": -4}}, "ceilings_on_the_rate": {"method": "A rough ceiling, as no path was searched: the equilibrium constant, times the rate at which the two products would rejoin if every collision of hard spheres 5 Å across did so, and at most kT/h. A barrier to rejoining, a change of spin or the need to line up makes the real rate lower, perhaps by powers of ten. It's the forward rate alone, in the high-pressure limit, so a small molecule at a reactor's pressure can be far slower, and a surface far faster. The rates aren't checked against measurements, and an error of 10 kJ/mol changes one 8-fold at 300 °C. The methods share their entropies, whose error can be tenfold too, and isn't in the spread.", "200 °C": {"log10_of_the_rate_per_s": {"ωB97M-V": 5.9, "PBE0-D3(BJ)": 6.6, "r²SCAN-D4": 6.7, "ωB97M(2)": 6.1, "CCSD(T)": 5.1}, "spread_across_methods_in_powers_of_ten": 1.6, "in_ωB97M-V": {"set_by": "the products' parting", "ΔH_kJ_per_mol": 99, "log10_of_the_prefactor_of_exp(−ΔH/RT)_per_s": 16.8}}, "300 °C": {"log10_of_the_rate_per_s": {"ωB97M-V": 7.9, "PBE0-D3(BJ)": 8.4, "r²SCAN-D4": 8.5, "ωB97M(2)": 8.0, "CCSD(T)": 7.2}, "spread_across_methods_in_powers_of_ten": 1.3, "in_ωB97M-V": {"set_by": "the products' parting", "ΔH_kJ_per_mol": 97, "log10_of_the_prefactor_of_exp(−ΔH/RT)_per_s": 16.7}}, "400 °C": {"log10_of_the_rate_per_s": {"ωB97M-V": 9.2, "PBE0-D3(BJ)": 9.7, "r²SCAN-D4": 9.8, "ωB97M(2)": 9.3, "CCSD(T)": 8.7}, "spread_across_methods_in_powers_of_ten": 1.1, "in_ωB97M-V": {"set_by": "the products' parting", "ΔH_kJ_per_mol": 96, "log10_of_the_prefactor_of_exp(−ΔH/RT)_per_s": 16.7}}}, "species": [{"species": "NiCl2(thf)", "name": "dichloro(tetrahydrofuran)nickel", "formula": "C4H8Cl2NiO", "spin": "triplet", "⟨S²⟩_in_ωB97M-V": 2.006, "spins_tried": ["singlet", "triplet"], "electronic_energies_of_other_low_spins_over_this_one_kJ_per_mol": {"broken-symmetry singlet (a mixture of spins, with ⟨S²⟩ = 0.91 in ωB97M-V)": {"ωB97M-V": 58.9, "PBE0-D3(BJ)": 54.0, "r²SCAN-D4": 57.7, "ωB97M(2)": 46.1}}, "starts_relaxed": {"by the learned potential": 46, "by DFT, until clearly higher": 6}, "in_PBE0-D3(BJ)": {"bonds_to_the_centre": [{"ligand": "Cl", "count": 2, "distances_Å": {"Ni–Cl": 2.122}, "bond_order": 0.57, "relaxed_force_constant_N_per_m": 210, "ligand's_intrinsic_charge_e": -0.65}, {"ligand": "thf", "count": 1, "distances_Å": {"Ni–O": 1.989}, "bond_order": 0.23, "relaxed_force_constant_N_per_m": 123, "ligand's_intrinsic_charge_e": 0.1}], "angles_degrees": {"Cl–Ni–Cl": [155], "Cl–Ni–O": [102]}, "centre's_charge_e": {"intrinsic": 1.19, "Bader": 1.15}, "centre's_intrinsic_spin_population": 1.73, "dipole_moment_D": 6.31, "highest_filled_level_eV": -7.76, "orbital_gap_eV": 4.43, "zero_point_energy_kJ_per_mol": 318.8, "entropy_at_298_K_J_per_mol_K": 444, "strongest_harmonic_infrared_bands_[cm⁻¹,km/mol]": [[456, 112], [917, 100], [1080, 84], [3074, 37], [3081, 27]], "atoms_Å": "Ni 0.000 0.000 0.000; Cl -1.293 -0.479 -1.613; Cl 1.048 -0.366 1.809; C 0.766 3.928 -1.503; C 2.037 3.679 -0.699; C 1.609 2.581 0.250; O 0.622 1.825 -0.489; C 0.222 2.529 -1.687; H 0.065 4.538 -0.929; H 0.948 4.423 -2.456; H 2.393 4.561 -0.169; H 2.838 3.327 -1.353; H 1.129 2.972 1.149; H 2.404 1.900 0.546; H 0.665 2.020 -2.545; H -0.861 2.468 -1.765"}}, {"species": "NiCl2", "name": "nickel dichloride", "formula": "Cl2Ni", "spin": "triplet", "⟨S²⟩_in_ωB97M-V": 2.007, "spins_tried": ["singlet", "triplet"], "electronic_energies_of_other_low_spins_over_this_one_kJ_per_mol": {"broken-symmetry singlet (a mixture of spins, with ⟨S²⟩ = 1.00 in ωB97M-V)": {"ωB97M-V": 66.2, "PBE0-D3(BJ)": 56.2, "r²SCAN-D4": 55.9, "ωB97M(2)": 49.9}}, "starts_relaxed": {"by the learned potential": 14, "by DFT, until clearly higher": 7}, "in_PBE0-D3(BJ)": {"bonds_to_the_centre": [{"ligand": "Cl", "count": 2, "distances_Å": {"Ni–Cl": 2.054}, "bond_order": 0.73, "relaxed_force_constant_N_per_m": 266, "ligand's_intrinsic_charge_e": -0.55}], "angles_degrees": {"Cl–Ni–Cl": [180]}, "centre's_charge_e": {"intrinsic": 1.11, "Bader": 1.05}, "centre's_intrinsic_spin_population": 1.67, "dipole_moment_D": 0.0, "highest_filled_level_eV": -9.29, "orbital_gap_eV": 4.77, "zero_point_energy_kJ_per_mol": 6.3, "entropy_at_298_K_J_per_mol_K": 284, "strongest_harmonic_infrared_bands_[cm⁻¹,km/mol]": [[526, 133]], "atoms_Å": "Ni 0.000 0.000 0.000; Cl -1.714 0.454 1.037; Cl 1.713 -0.454 -1.037"}}, {"species": "THF", "name": "tetrahydrofuran", "formula": "C4H8O", "smiles": "C1CCOC1", "spin": "singlet"}], "notes_on_the_results": {"doubts": ["The DFT code warned of NiCl2 in CCSD(T) (reference not lowest), so that method's value is less sure."]}, "run_times": ["search over shapes, conformers and spins, with the learned potential OrbMol-v2, 3 runs (3 to 16 atoms): 16 to 147 s each on 4 vCPUs (AMD EPYC).", "PBE0-D3(BJ) relaxations and vibrations, in the DFT code (16 atoms): 1,817 s on 8 vCPUs (AMD EPYC).", "single points in four functionals, with PBE0's charges and bond orders, in the DFT code, 2 runs (16 atoms): 491 to 844 s each on 8 vCPUs (AMD EPYC).", "PBE0-D3(BJ) relaxations and vibrations, in the DFT code, 2 runs (3 to 13 atoms): 22 to 970 s each on 4 vCPUs (AMD EPYC).", "single points in four functionals, with PBE0's charges and bond orders, in the DFT code, 3 runs (3 to 13 atoms): 46 to 148 s each on 4 vCPUs (AMD EPYC).", "CCSD(T) in a triple-zeta basis, and MP2 in a quadruple-zeta one, in the DFT code (16 atoms): 68 s on one H200.", "CCSD(T) in a triple-zeta basis, and MP2 in a quadruple-zeta one, in the DFT code, 2 runs (3 atoms): 91 to 153 s each on 4 vCPUs (AMD EPYC, Intel Xeon).", "CCSD(T) in a triple-zeta basis, and MP2 in a quadruple-zeta one, in the DFT code (13 atoms): 18 s on 16 vCPUs (AMD EPYC).", "PBE0-D3(BJ) single points of the two unrelaxed fragments, in the DFT code (3 atoms): 32 s on 4 vCPUs (AMD EPYC)."]}